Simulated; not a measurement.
{"material": "amorphous Hf₇₇Zr₁₃Lu₅Si₅ oxide", "family": "amorphous high-κ oxides", "design": {"base": "Hf", "second": "Zr", "second_percent": 13, "third": "Lu", "third_percent": 5, "fourth": "Si", "fourth_percent": 5, "nitrogen": 0}, "nominal_atomic_percent": {"Hf": 25.88, "Lu": 1.68, "O": 66.39, "Si": 1.68, "Zr": 4.37}, "method": "One cell of this glass, which learned potentials quenched from the melt and DFT then relaxed. One cell's values scatter about the glass's. Springs kept the hot anions from pairing. So fast a quench leaves more disorder than a real glass has, and the composition may really crystallise or unmix. VASP then calculated the cells in r²SCAN+rVV10 at one k-point, without spin. A cell counts as relaxed if no force is over 0.15 eV/Å. A learned potential proposes how the ions follow a strain or a field, and directions in which it slides are pinned. That can leave one cell's modulus a fifth too high. The moduli are Voigt's averages, an upper bound. Neighbours are counted within 1.32 times the cation's usual distance to its three nearest anions, and their means are over the cations. The mean bond length averages each kind of bond's median. The formation energy is from the elements' crystals and molecules, whose runs had their own cutoff and k-meshes, with no correction. The electrons' responses are plain r²SCAN's. The spectrum is of independent electrons on a finer mesh, with the empty bands raised by HSE06's shift. Tauc's line is fitted where α is 30,000 to 200,000 per cm, and no gap is given where it ends well below the cells' lowest transitions. The index is at 633 nm, from ε∞ in a finite field, with that spectrum's dispersion.", "check_against_measurements": {"summary": "Against measurements on dense films and bulk glasses of oxides and oxynitrides, this method's mean error, and its root-mean-square error in a change, were: density 1% low and 5% (45 cases); Young's modulus 18% low and 21% (29 cases); index 1% high and 3% (34 cases); dielectric constant κ 3% low and 37% (76 cases); Tauc gap 13% low and 23% (31 cases, and 1 with no value). Over amorphous materials of all sorts, they were 1% high and 2% for 50 bond lengths, and 1% high and 13% for 53 coordination numbers. No formation energy or thermal conductivity was compared.", "properties": {"density": {"bar": "met", "least_change_taken_as_resolved": "12%"}, "Young's modulus": {"bar": "missed, with an error in a change of 21% (23% among films), against a bar of 11% and 64% for predicting no change", "least_change_taken_as_resolved": "26%"}, "refractive index": {"bar": "missed, with an error in a change of 4.1% among films, against a bar of 3.5% and 19% for predicting no change", "least_change_taken_as_resolved": "7%"}, "dielectric constant κ": {"bar": "missed, with an error in a change of 37% (45% among films), against a bar of 15% and 90% for predicting no change", "least_change_taken_as_resolved": "57%"}, "Tauc gap": {"bar": "missed, with an error in a change of 23%, against a bar of 9% and 39% for predicting no change", "least_change_taken_as_resolved": "26%"}, "mean bond length": {"bar": "missed, with an error in a change of 2.7% among films, against a bar of 2% and 22% for predicting no change", "least_change_taken_as_resolved": "4%"}, "mean coordination number": {"bar": "missed, with an error in a change of 13% (15% among films), against a bar of 10% and 69% for predicting no change", "least_change_taken_as_resolved": "17%"}}}, "atoms_in_the_cell": {"Hf": 26, "Lu": 2, "O": 67, "Si": 2, "Zr": 4}, "density_g_per_cm3": 8.218, "youngs_modulus_gpa": 98.574, "mean_coordination": 6.147, "mean_bond_length_angstrom": 2.091, "formation_energy_ev_per_atom": -3.603, "bulk_modulus_gpa": 70.494, "shear_modulus_gpa": 38.902, "failures": [], "structure_from_the_learned_potential": {"cubic_cell_side_angstrom": 10.957, "positions_angstrom": {"Hf": [[3.585, 7.541, 2.802], [4.234, 0.607, 9.677], [0.917, 2.121, 2.288], [1.226, 5.077, 4.886], [2.56, 8.932, 10.077], [8.511, 4.226, 7.985], [0.565, 1.484, 9.717], [2.296, 10.488, 4.176], [4.197, 6.353, 10.88], [0.584, 4.747, 9.648], [3.387, 6.201, 7.528], [3.005, 3.08, 7.062], [0.784, 5.357, 1.755], [5.945, 10.306, 3.779], [8.672, 6.47, 10.249], [6.571, 5.059, 1.334], [3.099, 3.322, 0.193], [9.443, 0.064, 3.111], [6.505, 5.086, 4.607], [5.239, 10.573, 6.957], [7.846, 2.14, 5.973], [10.9, 7.315, 7.628], [9.953, 9.692, 10.405], [0.25, 8.778, 2.271], [7.517, 7.501, 6.878], [10.794, 1.666, 6.19]], "Lu": [[8.203, 0.67, 8.873], [9.165, 2.947, 0.466]], "O": [[0.239, 6.401, 5.86], [9.851, 7.938, 9.489], [7.04, 8.915, 3.026], [7.19, 2.905, 4.162], [2.984, 7.774, 0.865], [2.245, 5.318, 0.095], [9.106, 0.809, 7.034], [6.076, 7.088, 10.226], [3.599, 7.364, 9.245], [1.949, 3.143, 9.431], [7.949, 6.861, 1.116], [4.848, 4.482, 0.209], [2.203, 6.033, 3.186], [1.636, 1.497, 0.552], [2.234, 0.001, 9.577], [3.499, 10.654, 5.813], [0.59, 10.89, 2.898], [5.295, 1.423, 3.004], [3.93, 1.344, 7.774], [1.531, 5.931, 8.295], [7.697, 5.359, 3.033], [10.724, 10.735, 8.901], [9.312, 8.2, 6.865], [10.484, 5.828, 0.082], [3.27, 7.781, 6.07], [4.273, 2.853, 5.528], [5.63, 9.023, 5.464], [1.261, 1.504, 7.689], [9.525, 1.05, 10.552], [10.182, 3.171, 9.285], [7.481, 0.577, 2.811], [0.927, 10.796, 5.696], [7.169, 2.955, 1.506], [5.326, 4.286, 3.056], [7.62, 6.846, 4.961], [1.869, 8.639, 3.431], [7.913, 4.59, 10.568], [7.894, 9.707, 10.134], [4.932, 6.78, 4.204], [9.572, 9.775, 1.41], [6.479, 0.525, 5.572], [9.572, 3.314, 6.508], [10.525, 6.894, 2.451], [7.256, 4.262, 6.272], [1.262, 3.16, 5.751], [4.148, 9.599, 3.245], [9.456, 1.321, 4.686], [0.83, 9.064, 0.269], [10.045, 5.575, 8.487], [5.113, 6.607, 1.7], [2.632, 3.503, 2.132], [0.339, 4.096, 3.28], [7.712, 6.157, 8.31], [2.479, 1.429, 3.571], [3.894, 9.709, 8.233], [4.435, 1.904, 0.093], [1.398, 8.702, 8.222], [9.896, 1.8, 2.125], [6.534, 9.019, 7.763], [5.458, 6.613, 6.671], [2.923, 5.032, 5.915], [7.478, 2.507, 8.103], [4.443, 9.778, 10.727], [0.301, 3.592, 0.739], [6.048, 0.231, 8.863], [9.709, 9.018, 3.742], [3.929, 4.431, 8.214]], "Si": [[4.777, 7.621, 5.578], [6.817, 2.08, 2.813]], "Zr": [[8.406, 7.457, 3.09], [2.065, 10.511, 7.435], [6.095, 9.0, 9.744], [3.992, 2.857, 3.618]]}}, "structure_relaxed_by_dft": {"cubic_cell_side_angstrom": 10.942, "positions_angstrom": {"Hf": [[3.57, 7.527, 2.82], [4.238, 0.6, 9.689], [0.896, 2.107, 2.275], [1.207, 5.071, 4.888], [2.541, 8.924, 10.075], [8.467, 4.209, 8.012], [0.56, 1.463, 9.649], [2.3, 10.473, 4.163], [4.16, 6.327, 10.887], [0.563, 4.737, 9.655], [3.366, 6.239, 7.538], [3.009, 3.103, 7.098], [0.777, 5.335, 1.76], [5.923, 10.322, 3.783], [8.655, 6.487, 10.214], [6.561, 5.083, 1.301], [3.096, 3.309, 0.178], [9.393, 0.051, 3.107], [6.487, 5.066, 4.595], [5.233, 10.612, 6.948], [7.878, 2.168, 5.937], [10.88, 7.305, 7.649], [9.935, 9.678, 10.402], [0.252, 8.776, 2.29], [7.526, 7.525, 6.842], [10.813, 1.662, 6.13]], "Lu": [[8.192, 0.516, 8.732], [9.123, 2.885, 0.413]], "O": [[0.194, 6.355, 5.885], [9.913, 7.911, 9.486], [7.056, 8.941, 3.063], [7.169, 2.938, 4.155], [2.942, 7.743, 0.886], [2.234, 5.294, 0.101], [9.148, 0.766, 6.931], [6.093, 7.014, 10.262], [3.669, 7.394, 9.253], [1.953, 3.139, 9.389], [7.963, 6.844, 1.123], [4.839, 4.466, 0.223], [2.199, 6.002, 3.213], [1.594, 1.519, 0.515], [2.248, 10.94, 9.553], [3.502, 10.682, 5.799], [0.581, 10.867, 2.903], [5.25, 1.46, 3.034], [3.95, 1.37, 7.79], [1.524, 5.959, 8.348], [7.659, 5.361, 3.017], [10.762, 10.661, 8.852], [9.316, 8.235, 6.876], [10.482, 5.851, 0.092], [3.241, 7.8, 6.044], [4.288, 2.906, 5.55], [5.603, 9.039, 5.454], [1.272, 1.5, 7.658], [9.465, 0.964, 10.45], [10.181, 3.138, 9.284], [7.447, 0.616, 2.806], [0.932, 10.765, 5.679], [7.144, 2.987, 1.503], [5.3, 4.28, 3.051], [7.616, 6.829, 4.949], [1.866, 8.616, 3.441], [7.931, 4.582, 10.481], [7.874, 9.532, 10.087], [4.927, 6.755, 4.222], [9.532, 9.745, 1.416], [6.503, 0.539, 5.567], [9.593, 3.293, 6.549], [10.522, 6.88, 2.481], [7.28, 4.263, 6.277], [1.311, 3.146, 5.724], [4.137, 9.583, 3.236], [9.478, 1.404, 4.609], [0.826, 9.093, 0.287], [10.013, 5.553, 8.49], [5.091, 6.589, 1.708], [2.595, 3.503, 2.104], [0.333, 4.055, 3.287], [7.713, 6.193, 8.28], [2.464, 1.431, 3.556], [3.915, 9.705, 8.218], [4.431, 1.891, 0.133], [1.448, 8.652, 8.213], [9.876, 1.726, 2.044], [6.575, 9.069, 7.721], [5.439, 6.656, 6.706], [2.881, 5.051, 5.96], [7.504, 2.428, 8.06], [4.421, 9.746, 10.718], [0.248, 3.605, 0.749], [6.035, 0.204, 8.89], [9.714, 9.016, 3.749], [3.929, 4.48, 8.248]], "Si": [[4.763, 7.634, 5.58], [6.765, 2.116, 2.81]], "Zr": [[8.403, 7.445, 3.082], [2.062, 10.476, 7.416], [6.031, 8.917, 9.689], [3.934, 2.9, 3.644]]}}, "run_times": ["melt and quench on the learned potential PET-MAD-S 1.6 (with VASP's single points, to correct its pressure), 6 runs (98 to 101 atoms): 10,588 to 11,398 s each on 4 vCPUs (AMD EPYC).", "r²SCAN+rVV10 relaxation in VASP, 6 runs (98 to 101 atoms): 352 to 1,057 s each on 16 vCPUs (AMD EPYC, Intel Xeon).", "r²SCAN response to a field in VASP, 4 runs (99 to 101 atoms): 852 to 2,803 s each on 16 vCPUs (AMD EPYC, Intel Xeon).", "r²SCAN+rVV10 force constants in VASP, 4 runs (99 to 101 atoms): 622 to 1,097 s each on 16 vCPUs (AMD EPYC, Intel Xeon).", "r²SCAN+rVV10 elastic constants in VASP, 6 runs (98 to 101 atoms): 890 to 2,225 s each on 16 vCPUs (AMD EPYC, Intel Xeon).", "HSE06 levels in VASP, 4 runs (99 to 101 atoms): 296 to 463 s each on 16 vCPUs (AMD EPYC).", "r²SCAN optical spectrum in VASP, 4 runs (99 to 101 atoms): 591 to 1,159 s each on 16 vCPUs (AMD EPYC)."]}